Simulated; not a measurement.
{"formula": "Zr3S4", "space_group": "P-1", "property": "electric field gradients and quadrupole couplings", "method": {"name": "r²SCAN", "program": "dft", "known_error": "In our tests on 74 crystals, 83 quadrupole couplings of various elements lay typically 10% from the measured ones, and within 25% four times in five, though small ones can be far off."}, "notes": ["The gradients are for atoms at rest. Vzz is the tensor's principal value of largest size. A coupling is the size of eQVzz/h, for the isotope's tabulated quadrupole moment Q (Stone, IAEA, INDC(NDS)-0833, 2021). A site's number counts its element's sites in the structure's order."], "caution": "Some of these results are doubtful; see the notes after them.", "structure": {"cell": {"a": 7.311, "b": 7.315, "c": 24.353, "alpha": 89.86, "beta": 81.45, "gamma": 60.26}, "sites": [["Zr", "1a", 0, 0, 0], ["Zr", "1b", 0, 0, 0.5], ["Zr", "1c", 0, 0.5, 0], ["Zr", "1d", 0.5, 0, 0], ["Zr", "1f", 0.5, 0, 0.5], ["Zr", "1g", 0, 0.5, 0.5], ["Zr", "2i", 0.0241, 0.2303, 0.2522], ["Zr", "2i", 0.2175, 0.3955, 0.6229], ["Zr", "2i", 0.2331, 0.6047, 0.3768], ["Zr", "2i", 0.2401, 0.1468, 0.371], ["Zr", "2i", 0.2578, 0.6147, 0.8785], ["Zr", "2i", 0.2746, 0.1402, 0.8742], ["Zr", "2i", 0.28, 0.8554, 0.1275], ["Zr", "2i", 0.4897, 0.7702, 0.2441], ["Zr", "2i", 0.4887, 0.2282, 0.2522], ["S", "2i", 0.1125, 0.6932, 0.0651], ["S", "2i", 0.1174, 0.4547, 0.306], ["S", "2i", 0.1262, 0.4473, 0.812], ["S", "2i", 0.1258, 0.9404, 0.8142], ["S", "2i", 0.1275, 0.1871, 0.0647], ["S", "2i", 0.1282, 0.9276, 0.3141], ["S", "2i", 0.1286, 0.6936, 0.5614], ["S", "2i", 0.132, 0.1741, 0.563], ["S", "2i", 0.3612, 0.087, 0.1823], ["S", "2i", 0.3741, 0.073, 0.6858], ["S", "2i", 0.3763, 0.8165, 0.937], ["S", "2i", 0.3775, 0.8088, 0.4346], ["S", "2i", 0.3778, 0.56, 0.6887], ["S", "2i", 0.3795, 0.5497, 0.1886], ["S", "2i", 0.3807, 0.3279, 0.945], ["S", "2i", 0.3817, 0.3074, 0.4387]], "relaxed_in": "r²SCAN", "starting_structure": "a calculated one from the Materials Project"}, "values": {"sites": {"Zr1": {"Vzz_1e21_V_per_m2": -1.03, "asymmetry": 0.92, "isotope": "91Zr", "quadrupole_coupling_size_MHz": 4.38, "highest_NQR_line_MHz": 1.17}, "Zr2": {"Vzz_1e21_V_per_m2": 4.14, "asymmetry": 0.89, "isotope": "91Zr", "quadrupole_coupling_size_MHz": 17.6, "highest_NQR_line_MHz": 4.75}, "Zr3": {"Vzz_1e21_V_per_m2": 2.44, "asymmetry": 0.65, "isotope": "91Zr", "quadrupole_coupling_size_MHz": 10.4, "highest_NQR_line_MHz": 2.92}, "Zr4": {"Vzz_1e21_V_per_m2": -4.03, "asymmetry": 0.69, "isotope": "91Zr", "quadrupole_coupling_size_MHz": 17.2, "highest_NQR_line_MHz": 4.78}, "Zr5": {"Vzz_1e21_V_per_m2": 3.8, "asymmetry": 0.94, "isotope": "91Zr", "quadrupole_coupling_size_MHz": 16.2, "highest_NQR_line_MHz": 4.32}, "Zr6": {"Vzz_1e21_V_per_m2": -1.26, "asymmetry": 0.62, "isotope": "91Zr", "quadrupole_coupling_size_MHz": 5.36, "highest_NQR_line_MHz": 1.51}, "Zr7": {"Vzz_1e21_V_per_m2": -2.04, "asymmetry": 0.61, "isotope": "91Zr", "quadrupole_coupling_size_MHz": 8.7, "highest_NQR_line_MHz": 2.45}, "Zr8": {"Vzz_1e21_V_per_m2": 2.32, "asymmetry": 0.68, "isotope": "91Zr", "quadrupole_coupling_size_MHz": 9.88, "highest_NQR_line_MHz": 2.76}, "Zr9": {"Vzz_1e21_V_per_m2": 2.66, "asymmetry": 0.57, "isotope": "91Zr", "quadrupole_coupling_size_MHz": 11.3, "highest_NQR_line_MHz": 3.22}, "Zr10": {"Vzz_1e21_V_per_m2": -1.27, "asymmetry": 0.12, "isotope": "91Zr", "quadrupole_coupling_size_MHz": 5.42, "highest_NQR_line_MHz": 1.62}, "Zr11": {"Vzz_1e21_V_per_m2": -1.35, "asymmetry": 0.19, "isotope": "91Zr", "quadrupole_coupling_size_MHz": 5.74, "highest_NQR_line_MHz": 1.71}, "Zr12": {"Vzz_1e21_V_per_m2": 3.85, "asymmetry": 0.55, "isotope": "91Zr", "quadrupole_coupling_size_MHz": 16.4, "highest_NQR_line_MHz": 4.67}, "Zr13": {"Vzz_1e21_V_per_m2": -2.51, "asymmetry": 0.44, "isotope": "91Zr", "quadrupole_coupling_size_MHz": 10.7, "highest_NQR_line_MHz": 3.09}, "Zr14": {"Vzz_1e21_V_per_m2": -1.23, "asymmetry": 0.71, "isotope": "91Zr", "quadrupole_coupling_size_MHz": 5.25, "highest_NQR_line_MHz": 1.46}, "Zr15": {"Vzz_1e21_V_per_m2": -2.43, "asymmetry": 0.47, "isotope": "91Zr", "quadrupole_coupling_size_MHz": 10.3, "highest_NQR_line_MHz": 2.98}, "S1": {"Vzz_1e21_V_per_m2": 1.92, "asymmetry": 0.57, "Vzz_axis": "towards a neighbouring Zr", "isotope": "33S", "quadrupole_coupling_size_MHz": 3.22, "highest_NQR_line_MHz": 1.7}, "S2": {"Vzz_1e21_V_per_m2": 1.61, "asymmetry": 0.5, "Vzz_axis": "towards a neighbouring Zr", "isotope": "33S", "quadrupole_coupling_size_MHz": 2.7, "highest_NQR_line_MHz": 1.41}, "S3": {"Vzz_1e21_V_per_m2": 1.47, "asymmetry": 0.82, "Vzz_axis": "towards a neighbouring Zr", "isotope": "33S", "quadrupole_coupling_size_MHz": 2.48, "highest_NQR_line_MHz": 1.37}, "S4": {"Vzz_1e21_V_per_m2": -2.44, "asymmetry": 0.22, "Vzz_axis": "towards a neighbouring Zr", "isotope": "33S", "quadrupole_coupling_size_MHz": 4.1, "highest_NQR_line_MHz": 2.07}, "S5": {"Vzz_1e21_V_per_m2": 1.28, "asymmetry": 0.64, "Vzz_axis": "towards a neighbouring Zr", "isotope": "33S", "quadrupole_coupling_size_MHz": 2.15, "highest_NQR_line_MHz": 1.15}, "S6": {"Vzz_1e21_V_per_m2": 0.68, "asymmetry": 0.79, "Vzz_axis": "towards a neighbouring Zr", "isotope": "33S", "quadrupole_coupling_size_MHz": 1.14, "highest_NQR_line_MHz": 0.624}, "S7": {"Vzz_1e21_V_per_m2": -1.06, "asymmetry": 0.67, "Vzz_axis": "towards a neighbouring Zr", "isotope": "33S", "quadrupole_coupling_size_MHz": 1.79, "highest_NQR_line_MHz": 0.957}, "S8": {"Vzz_1e21_V_per_m2": 0.55, "asymmetry": 0.33, "Vzz_axis": "at 80° to its shortest bond (to Zr)", "isotope": "33S", "quadrupole_coupling_size_MHz": 0.927, "highest_NQR_line_MHz": 0.472}, "S9": {"Vzz_1e21_V_per_m2": 1.55, "asymmetry": 0.43, "Vzz_axis": "towards a neighbouring Zr", "isotope": "33S", "quadrupole_coupling_size_MHz": 2.6, "highest_NQR_line_MHz": 1.34}, "S10": {"Vzz_1e21_V_per_m2": 0.61, "asymmetry": 0.93, "Vzz_axis": "towards a neighbouring Zr", "isotope": "33S", "quadrupole_coupling_size_MHz": 1.03, "highest_NQR_line_MHz": 0.585}, "S11": {"Vzz_1e21_V_per_m2": -0.6, "asymmetry": 0.42, "Vzz_axis": "at 85° to its shortest bond (to Zr)", "isotope": "33S", "quadrupole_coupling_size_MHz": 1.01, "highest_NQR_line_MHz": 0.521}, "S12": {"Vzz_1e21_V_per_m2": -1.67, "asymmetry": 0.11, "Vzz_axis": "towards a neighbouring Zr", "isotope": "33S", "quadrupole_coupling_size_MHz": 2.8, "highest_NQR_line_MHz": 1.4}, "S13": {"Vzz_1e21_V_per_m2": -2.41, "asymmetry": 0.52, "Vzz_axis": "towards a neighbouring Zr", "isotope": "33S", "quadrupole_coupling_size_MHz": 4.04, "highest_NQR_line_MHz": 2.11}, "S14": {"Vzz_1e21_V_per_m2": -1.4, "asymmetry": 0.9, "Vzz_axis": "at 88° to its shortest bond (to Zr)", "isotope": "33S", "quadrupole_coupling_size_MHz": 2.34, "highest_NQR_line_MHz": 1.32}, "S15": {"Vzz_1e21_V_per_m2": -0.58, "asymmetry": 0.8, "Vzz_axis": "at 15° to its shortest bond (to Zr)", "isotope": "33S", "quadrupole_coupling_size_MHz": 0.978, "highest_NQR_line_MHz": 0.538}, "S16": {"Vzz_1e21_V_per_m2": -0.95, "asymmetry": 0.82, "Vzz_axis": "towards a neighbouring Zr", "isotope": "33S", "quadrupole_coupling_size_MHz": 1.6, "highest_NQR_line_MHz": 0.885}}}, "ground_state": {"method": "r²SCAN", "program": "dft", "energy_above_hull_meV_per_atom": 35, "magnetic_order": "none"}, "notes_on_the_results": {"notes": ["At S11, a coarser mesh of k-points changes the gradient by 6%.", "By Löwdin's projections, S1's p orbital along the axis of Vzz holds 1.54 electrons, and the two across it 1.59 each on average; S13's p orbital along the axis of Vzz holds 1.63 electrons, and the two across it 1.57 each on average; S4's p orbital along the axis of Vzz holds 1.62 electrons, and the two across it 1.57 each on average. These counts move charge from anions to cations, so they compare only between sites with like neighbours, and to about 0.03 electron. In our tests an imbalance of under 0.2 electron followed the gradient poorly.", "At Zr1, Zr2, Zr3, Zr4, Zr5, Zr6, Zr7, Zr8, Zr9, Zr10, Zr11, Zr12, Zr13, Zr14 and Zr15, a coarser mesh of k-points may change the gradient by up to a quarter, or by 0.04 × 10²¹ V/m² where it is small.", "Where the asymmetry is near 1, Vzz's sign and axis say little."]}, "run_times": {"this_property": ["r²SCAN single point with electric field gradients, 2 runs (56 atoms): 1.8 min (60 k-points) and 3.1 min (112 k-points) on 16 vCPUs (Intel Xeon).", "r²SCAN single point (56 atoms, 84 k-points): 2.7 min on 16 vCPUs (Intel Xeon).", "Together these used 2.0 vCPU-hours."]}}